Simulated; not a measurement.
{"formula": "Ga2GeSe", "space_group": "I-42d", "property": "point defect", "of": {"defect": "B on Ge's site"}, "method": {"name": "HSE06 supercell at one k-point, with the atoms held where r²SCAN left them after a search in PBEsol, and corrected for its size", "program": "VASP 6.6.1, with our DFT code for the band gap and the permittivities, and pydefect 0.10.1 for the correction", "known_error": "Only two deep acceptors' levels were checked, which were 0.06 and 0.13 eV deeper than measured."}, "notes": ["Charges from +1 to −1 were calculated, in a supercell of 48 atoms whose images lie 10.7 Å apart. There, at one mean-value k-point, away from Γ, VASP relaxed six defect structures with PBEsol, and then, with r²SCAN, the best at each charge that the defect held. A relaxation stops, often at its first step in the second functional, once it is predicted to gain under 4 meV more in the first or 8 meV in the second, and that gain is counted. One that runs out of steps may have up to 50 meV left. The size correction (after Kumagai and Oba) uses a static permittivity of 15.5 to 16.4 by axis.", "Only the nearest neighbours are listed, so longer bonds may be left out.", "A shallow level's depth isn't the hybrid's own, since the model takes its mass and permittivity from the study in r²SCAN."], "caution": "Some of these results are doubtful; see the notes after them.", "values": {"host_band_gap_eV": 1.2, "stable_charges": [0, -1], "transition_levels": [{"charges": "0/-1", "above_valence_band_eV": 0.03, "below_conduction_band_eV": 1.17, "kind": "shallow acceptor"}]}, "structure": {"cell": {"a": 5.728, "c": 11.579}, "sites": [["Ga", "8d", 0.2283, 0.25, 0.125], ["Ge", "4a", 0, 0, 0], ["Se", "4b", 0, 0, 0.5]], "relaxed_in": "r²SCAN", "starting_structure": "a calculated one from the Alexandria database"}, "ground_state": {"method": "r²SCAN", "program": "our DFT code", "energy_above_hull_meV_per_atom": 0, "magnetic_order": "none"}, "notes_on_the_results": {"notes": ["VASP then ran HSE06 on two of the defect's structures and on the perfect cell, with the atoms held. Those are the states that were stable in r²SCAN or might become so, and the hybrid hasn't tested any other charge. The valence-band top is the perfect cell's highest level, moved by r²SCAN's step from its k-point to the true top, and the gap of 1.2 eV is HSE06's by our DFT code.", "As the Fermi level rises through the gap, the defect's charge goes from 0 to −1. (0/−1) is shallow: no deeper state of its hole was found, and a hydrogen-like model with a calculated band mass of 0.55 free-electron masses binds it by roughly 0.03 eV. No positive state was found to be stable in the gap.", "Counting from the valence-band top, the study from r²SCAN's energies, in the same gap, has (0/−1) shallow, about 0.03 eV from the valence-band top by a hydrogen-like model.", "At a charge of −1, it has 4 Ga at 2.09 Å, where Ge had 4 Ga at 2.42 Å.", "In HSE06 some of the charge is in a band at a charge of 0, so that state is left out.", "These further numbers aren't settled. A state at a charge of 0 isn't counted, since some of the charge is in a band. If it is counted, then by HSE06's own states, at 0 and −1, (0/−1) lies 0.14 eV above the valence-band top. The energy of so spread a hole depends on the cell. At its one k-point, the perfect crystal's highest filled level lies 0.16 eV below the valence-band top, and the hole gains up to 0.11 eV by exchange with itself.", "The remaining notes are on the crystal's structure and ground state.", "At its size, the gap in r²SCAN is typically 20 to 40% too narrow, by our tests, and can be under half the real one."]}, "run_times": {"this_property": ["Our DFT code, r²SCAN single point (8 atoms, 75 k-points): 15 s on 4 vCPUs (Intel Xeon).", "Our DFT code, HSE06 single point with band energies (8 atoms, 75 k-points, bands at 1 k-point): 26 s on 16 vCPUs (AMD EPYC).", "Our DFT code, r²SCAN single point with band energies (8 atoms, 5×5×5 k-mesh, bands at 4 k-points): 10 s on 4 vCPUs (AMD EPYC).", "Our DFT code, r²SCAN DFPT Γ-point phonons, permittivity and Born charges with their ground state (8 atoms, 147 k-points, further k-points of its own for the field's response): 79 s on 16 vCPUs (AMD EPYC).", "pydefect, finite-size charge corrections, 6 runs: 2 to 3 s each on 4 vCPUs, summing to 16 s.", "Its runs, timed or not, include those on the perfect crystal, and the semilocal search for the defect's structures."]}}